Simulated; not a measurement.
{"formula": "Dy2O3", "space_group": "Ia-3", "property": "a dopant's or impurity's charge states, levels and formation energy", "of": {"defect": "Br on O's site"}, "series": ["Guests on O's site in Dy2O3 (Ia-3)", "Br on O's site in different crystals"], "results": {"r²SCAN": {"method": {"name": "r²SCAN supercell at one k-point, searched from several starting structures in PBEsol, corrected for its size, and set against HSE06's band edges, with the energies of the states that are stable or nearly so from a larger supercell of 160 atoms", "program": "VASP 6.6.1 for the supercells and the alignment of the band edges, and our DFT code for the host's permittivities, gap in HSE06 and competing phases, with our own scripts for the search, the relaxations and the size correction", "known_error": "As it's run here, 16 levels of single donors were 0.12 eV from measured ones on average, or 39% of their mean depth. It gave no value for 4 more, which may be the harder ones. The tests of the method as it's run here weren't blind: the calculation, and our rules for which values count, were refined after results on those cases had been seen, though nothing was fitted to them. With earlier builds and no larger supercell, a blind test missed our pass mark on 20 donors, whose depths were 0.15 eV from measured ones on average (75% of the mean depth). Formation energies were checked only for 8 interstitial 3d metals in Si, and were 0.43 eV (16%) from measured ones on average, and mostly too low.", "formation_energies": "They are VASP's, all lowered by 0.31 eV, which is our DFT code's difference from it on single points at a charge of +1, each with its own elements. That is because VASP's PAW files here are lighter. For these runs in our DFT code, VASP's structures were stretched evenly by 0.67% in length, to its own lattice for this crystal. The codes' difference can change with the guest's valence and bonds, so at another charge most of that shift may not apply."}, "values": {"host_band_gap_in_HSE06_eV": 5.45, "stable_charges": [1, 0], "further_charges_may_be_stable": true, "transition_levels": [{"charges": "+1/0", "above_valence_band_eV": null, "below_conduction_band_eV": null}], "formation_energy_with_fermi_level_at_valence_band_top_eV": {"+1": -1.82, "0": null, "-1": 8.37}, "formation_energy_with_fermi_level_in_mid_gap_eV": 0.91, "growth_for_these_energies": {"favours_the_defect": "most", "chemical_potentials_from_elements_at_0_K_eV": {"Br": -3.24, "O": -6.32}, "in_equilibrium_with": ["elemental Dy", "solid Dy₃O₄Br (structure by analogy)"]}, "unpaired_electrons": {"+1": 0, "0": 1}}, "bader_charges": {"method": "Bader's partition of r²SCAN's density in our DFT code, on VASP's structures and spins, in units of e. They are usually much smaller than formal charges. For these runs in our DFT code, VASP's structures were stretched evenly by 0.67% in length, to its own lattice for this crystal.", "by_the_cell's_charge": {"+1": {"guest": -0.69, "atom_that_it_replaces": -1.44, "nearest_neighbours": [{"element": "Dy", "count": 4, "mean_charge": 2.11, "in_the_perfect_crystal": 2.16}, {"element": "O", "count": 2, "mean_charge": -1.43, "in_the_perfect_crystal": -1.44}]}}}, "second_code": {"method": "Our DFT code repeated the stable states in r²SCAN as single points on VASP's structures and spins, with its own PAW files and its own energies of the elements. It then searched each for a lower electronic state, with the spin free and the atoms held. The structures, the band edges, any change in a larger supercell and any hydrogen-like estimate are taken from the first calculation, so those aren't checked. For these runs in our DFT code, VASP's structures were stretched evenly by 0.67% in length, to its own lattice for this crystal. For a localised carrier only the closed shell at its structure was repeated, since its energy is taken from that.", "formation_energy_from_the_elements_in_mid_gap": {"VASP_eV": 4.3, "dft_eV": 3.99, "difference_as_percent": -7.2}, "search_by_charge": {"+1": "It found no state more than 0.05 eV lower."}}}, "HSE06": {"method": {"name": "HSE06 supercell at one k-point, with the atoms relaxed from where r²SCAN left them after a search in PBEsol, and corrected for its size, with r²SCAN's changes of energy in a larger supercell of 160 atoms", "program": "Our DFT code, after the semilocal runs in VASP 6.6.1, with our own scripts for the search, the relaxations and the size correction", "known_error": "As it's run here, 19 levels of single donors were 0.10 eV from measured ones on average, or 32% of their mean depth. It gave no value for 1 more, which may be the harder ones. The tests of the method as it's run here weren't blind: the calculation, and our rules for which values count, were refined after results on those cases had been seen, though nothing was fitted to them. With an earlier build of VASP, no larger supercell and the atoms held, a blind test missed our pass mark on 20 donors, whose depths were 0.13 eV from measured ones on average (59% of the mean depth)."}, "values": {"host_band_gap_eV": 5.46, "stable_charges": [1, 0, -1], "further_charges_may_be_stable": true, "transition_levels": [{"charges": "+1/0", "above_valence_band_eV": 4.74, "below_conduction_band_eV": 0.73}, {"charges": "0/-1", "above_valence_band_eV": 5.4, "below_conduction_band_eV": 0.06}], "capture_of_a_carrier": {"charge_before": 0, "captures": "hole", "zero_phonon_line_eV": 4.74, "relaxation_energy_eV": 1.05, "mean_phonon_energy_meV": 49, "huang_rhys_factor": 21.6, "classical_barrier_to_nonradiative_capture_eV": 3.21, "emission_peak_if_radiative_eV": 3.68, "emission_width_at_300_K_eV": 0.62}}}, "DD-RSH-CAM": {"method": {"name": "DD-RSH-CAM supercell at one k-point, with the atoms relaxed from where r²SCAN left them after a search in PBEsol, and corrected for its size, with r²SCAN's changes of energy in a larger supercell of 160 atoms", "program": "Our DFT code, after the semilocal runs in VASP 6.6.1, with our own scripts for the search, the relaxations and the size correction", "known_error": "As it's run here, 20 levels of single donors were 0.15 eV from measured ones on average, or 50% of their mean depth, and mostly too deep. The tests of the method as it's run here weren't blind: the calculation, and our rules for which values count, were refined after results on those cases had been seen, though nothing was fitted to them. With an earlier build of VASP, no larger supercell and the atoms held, a blind test missed our pass mark on 17 donors, whose depths were 0.19 eV from measured ones on average (79% of the mean depth)."}, "values": {"host_band_gap_eV": 6.73, "stable_charges": [1, 0, -1], "further_charges_may_be_stable": true, "transition_levels": [{"charges": "+1/0", "above_valence_band_eV": 5.67, "below_conduction_band_eV": 1.06}, {"charges": "0/-1", "above_valence_band_eV": 6.39, "below_conduction_band_eV": 0.34}], "capture_of_a_carrier": {"charge_before": 0, "captures": "hole", "zero_phonon_line_eV": 5.67, "relaxation_energy_eV": 1.12, "mean_phonon_energy_meV": 50, "huang_rhys_factor": 22.6, "classical_barrier_to_nonradiative_capture_eV": 4.59, "emission_peak_if_radiative_eV": 4.54, "emission_width_at_300_K_eV": 0.65}}}}, "formation_energy_from_the_elements_in_mid_gap": {"about": "The guest comes from its element at 0 K, and any atom that it replaces returns to its own, so no compound limits their chemical potentials. The Fermi level is in the middle of HSE06's gap, and each method has its own lowest charge there. The elements have r²SCAN's structures and magnetic orders in each method, but for weak moments and moves worth under 0.05 eV, and any change that r²SCAN found in a larger supercell is added in each. Unless it's noted otherwise, the r²SCAN and rev-vdW-DF2 values are VASP's, shifted by our DFT code's difference from it on single points in r²SCAN. The HSE06 value comes from the same code and supercells as its levels, with no dispersion forces. The rev-vdW-DF2 value comes from single points in VASP on r²SCAN's structures and spins, at each charge within 0.5 eV of the lowest in r²SCAN. HSE06's and rev-vdW-DF2's formation energies haven't been checked against measurements. The shift of VASP's values is 0.31 eV downwards.", "r²SCAN": {"program": "VASP, shifted towards our DFT code", "charge": 1, "energy_eV": 3.99}, "HSE06": {"no_value": "It isn't settled in this method."}, "rev-vdW-DF2": {"program": "VASP, shifted towards our DFT code", "charge": 1, "energy_eV": 4.1}, "agreement": {"on_the_sign": "they agree", "spread_eV": 0.11, "spread_as_percent_of_the_mean_size": 3}}, "explaining_quantities": {"about": "These are for the first supercell, and the charges that came out stable, except those whose energy is only an estimate. Each functional relaxes from the last one's structure, and stops once it's predicted to gain under 8 meV more (16 in r²SCAN, after its first step), so distances may be a few hundredths of an Å off its own minimum, or still the last one's. One k-point can split bonds that should be equal, by as much as 6% for a soft centre in a narrow gap, and so a splitting of that size doesn't show a real distortion. A guest's move off its site may be false too. Orbitals are Kohn–Sham ones at the supercell's one k-point, which misses the band edges, and count from that functional's own valence-band top with no correction for the cell's charge, so they aren't transition levels. The nearest atoms needn't all be bonded.", "host_band_edges_on_r²SCAN's_structure_with_the_mean_potentials_aligned": {"r²SCAN": {"valence_band_top_eV": 0.0, "conduction_band_bottom_eV": 4.52}, "HSE06": {"valence_band_top_eV": -0.75, "conduction_band_bottom_eV": 4.7}}, "host_static_permittivity_in_r²SCAN_principal_values": [12.7, 12.7, 12.7], "r²SCAN": {"moments_and_shares": "within VASP's atomic spheres", "nearest_atoms_of_the_replaced_atom_Å": {"Dy": [2.25, 2.26, 2.28, 2.34]}, "by_charge": {"+1": {"no_atom_moved_in_this_functional": true, "nearest_atoms_Å": {"Dy": [2.57, 2.65, 2.67, 2.87], "O": [2.79, 2.93, 3.15, 3.18, 3.18]}, "guest_off_its_site_Å": 0.47, "largest_move_of_a_host_atom_Å": 0.44, "the_cell's_moment_μB": 0, "highest_filled_orbital": {"eV": 0.04, "percent_on_the_guest": 9}, "lowest_empty_orbital": {"eV": 4.75, "percent_on_the_guest": 1}}, "0": {"is_settled": false, "nearest_atoms_Å": {"Dy": [2.58, 2.68, 2.69, 2.86], "O": [2.82, 2.93, 3.1, 3.14, 3.16]}, "guest_off_its_site_Å": 0.46, "largest_move_of_a_host_atom_Å": 0.52, "percent_of_the_trapped_carrier_on_the_guest": 1}}}, "HSE06": {"moments_and_shares": "Hirshfeld's and Voronoi's, in our DFT code", "nearest_atoms_of_the_replaced_atom_Å": {"Dy": [2.25, 2.26, 2.28, 2.34]}, "by_charge": {"+1": {"nearest_atoms_Å": {"Dy": [2.65, 2.66, 2.87], "O": [2.8, 2.91, 3.15, 3.17, 3.18, 3.23]}, "guest_off_its_site_Å": 0.47, "largest_move_of_a_host_atom_Å": 0.44, "the_cell's_moment_μB": 0, "highest_filled_orbital": {"eV": 0.06, "percent_on_the_guest": 12}, "lowest_empty_orbital": {"eV": 5.72, "percent_on_the_guest": 1}}, "0": {"nearest_atoms_Å": {"Dy": [2.68, 2.69, 2.85], "O": [2.82, 2.92, 3.08, 3.14, 3.15]}, "guest_off_its_site_Å": 0.46, "largest_move_of_a_host_atom_Å": 0.52, "the_cell's_moment_μB": 1, "moment_on_the_guest_μB": 0.01, "highest_filled_orbital": {"eV": 3.98, "percent_on_the_guest": 1}, "lowest_empty_orbital": {"eV": 5.74, "percent_on_the_guest": 1}}, "-1": {"nearest_atoms_Å": {"Dy": [2.69, 2.71, 2.84], "O": [2.83, 2.93, 3.04, 3.13, 3.17]}, "guest_off_its_site_Å": 0.45, "largest_move_of_a_host_atom_Å": 0.56, "the_cell's_moment_μB": 0, "highest_filled_orbital": {"eV": 4.58, "percent_on_the_guest": 1}, "lowest_empty_orbital": {"eV": 5.82, "percent_on_the_guest": 1}}}}, "DD-RSH-CAM": {"moments_and_shares": "Hirshfeld's and Voronoi's, in our DFT code", "nearest_atoms_of_the_replaced_atom_Å": {"Dy": [2.25, 2.26, 2.28, 2.34]}, "by_charge": {"+1": {"nearest_atoms_Å": {"Dy": [2.6, 2.65, 2.67, 2.88], "O": [2.79, 2.91, 3.15, 3.17, 3.19, 3.22]}, "guest_off_its_site_Å": 0.49, "largest_move_of_a_host_atom_Å": 0.45, "the_cell's_moment_μB": 0, "highest_filled_orbital": {"eV": 0.12, "percent_on_the_guest": 16}, "lowest_empty_orbital": {"eV": 7.05, "percent_on_the_guest": 1}}, "0": {"nearest_atoms_Å": {"Dy": [2.6, 2.69, 2.7, 2.87], "O": [2.81, 2.91, 3.08, 3.14, 3.16]}, "guest_off_its_site_Å": 0.48, "largest_move_of_a_host_atom_Å": 0.53, "the_cell's_moment_μB": 1, "moment_on_the_guest_μB": 0.01, "highest_filled_orbital": {"eV": 4.44, "percent_on_the_guest": 1}, "lowest_empty_orbital": {"eV": 7.04, "percent_on_the_guest": 1}}, "-1": {"nearest_atoms_Å": {"Dy": [2.69, 2.71, 2.85], "O": [2.83, 2.93, 3.05, 3.13, 3.18]}, "guest_off_its_site_Å": 0.46, "largest_move_of_a_host_atom_Å": 0.55, "the_cell's_moment_μB": 0, "highest_filled_orbital": {"eV": 5.16, "percent_on_the_guest": 1}, "lowest_empty_orbital": {"eV": 7.14, "percent_on_the_guest": 1}}}}}, "structure": {"host": {"relaxed_in": "r²SCAN", "relaxed_by": "VASP 6.6.1", "cell": {"a": 10.599}, "sites": [["Dy", "8a", 0, 0, 0], ["Dy", "24d", 0.2823, 0, 0.25], ["O", "48e", 0.0986, 0.1412, 0.6295]], "starting_structure": "a calculated one from the Materials Project"}, "defect_in_r²SCAN": {"supercell_vectors_Å": [[0.0, 0.0, -10.599], [0.0, 10.599, 0.0], [10.599, 0.0, 0.0]], "the_16_nearest_atoms_from_the_guest_by_charge_Å": {"+1": [["Dy", -0.96, 1.01, 2.16], ["Dy", 2.15, 0.59, -1.43], ["Dy", -0.8, -2.11, -1.44], ["O", -1.89, 2.03, 0.34], ["Dy", 1.57, -1.88, 1.51], ["O", 0.65, -0.81, -2.74], ["O", 0.67, -0.43, 3.04], ["O", 0.75, 2.11, -2.26], ["O", 3.08, -0.76, 0.23], ["O", -2.28, -0.55, -2.25], ["O", 0.73, -3.18, -0.14], ["O", -2.21, -0.77, 2.69], ["O", -2.14, -2.87, 0.23], ["Dy", -0.78, 0.79, -3.48], ["Dy", -0.78, 3.44, -1.14], ["O", 3.05, 2.11, -0.16]], "0, not settled": [["Dy", -1.04, 0.96, 2.16], ["Dy", -0.86, -2.11, -1.42], ["Dy", 2.13, 0.62, -1.51], ["O", -1.96, 1.99, 0.34], ["Dy", 1.52, -1.9, 1.51], ["O", 0.58, -0.84, -2.74], ["O", 0.59, 2.08, -2.23], ["O", 0.6, -0.47, 3.04], ["O", 3.05, -0.8, 0.24], ["O", 0.66, -3.2, -0.12], ["O", -2.34, -0.58, -2.24], ["O", 2.96, 2.07, -0.09], ["O", -2.29, -0.8, 2.7], ["Dy", -0.85, 0.76, -3.47], ["O", -2.2, -2.9, 0.24], ["O", 0.49, 2.47, 2.71]]}}}, "notes": {"on all the methods": ["Charges from +1 to −1 were calculated, in a supercell of 80 atoms whose images lie 10.6 Å apart. There, at one mean-value k-point, away from Γ, VASP relaxed 43 defect structures with PBEsol, and then, with r²SCAN, the best at each charge that the defect held. A relaxation stops, often at its first step in the second functional, once it is predicted to gain under 4 meV more in the first or 8 meV in the second (16 after its first step), and that gain is counted. One that runs out of steps may have up to 50 meV left. The size correction (after Kumagai and Oba) uses a static permittivity of 12.7. Of the structures in PBEsol, 28 began from random distortions, at charges of +1, 0 and −1. Where PBEsol left other forms near the best there, the lowest few were relaxed in r²SCAN too. That stage found no clearly lower state that is counted.", "Only the nearest neighbours are listed, so longer bonds may be left out.", "Every value leaves out spin–orbit coupling, which in r²SCAN narrows the host's gap by 0.02 eV (0%).", "The host was relaxed with its symmetry kept. On a coarser k-mesh that both codes took, VASP's gap with the supercell's PAW files differs from our DFT code's in HSE06 by +0.041 eV (+0.7%), and in DD-RSH-CAM by +0.044 eV (+0.7%). The conduction-band bottom is set by our DFT code's gap, so depths below it from VASP's cells would change by as much against VASP's own.", "DD-RSH-CAM's share of exact exchange comes from the electronic permittivity in r²SCAN, and wasn't made self-consistent. Fitted to the screening in the random-phase approximation on r²SCAN's bands, its inverse range is 1.41 Å⁻¹.", "The search can still miss a lower structure. In 91 settled defects of a random sample, twelve further random starting structures at each charge that they held lowered the least energy at some Fermi level by over 0.1 eV in 11, in r²SCAN's first supercell. The median of those falls was 0.4 eV (17% of the gap), and the largest 1.9 eV. Counting unstable charges too, 27 of 424 states fell by over 0.1 eV. This record's values include no such further random structures.", "Our DFT code ran the hybrids, and any G₀W₀, on VASP's lattice, where its own r²SCAN has this crystal under a pressure of 3.3 GPa. ", "To scale any error here, 0.1 eV is 1.8% of this crystal's gap in HSE06. The tests and other runs of ours that the methods' notes cite mostly used earlier builds of the programs."], "on r²SCAN": ["Aligned by the mean electrostatic potential, HSE06's valence-band top lies 0.75 eV below r²SCAN's, and its conduction-band bottom 0.18 eV above r²SCAN's, whose gap is 4.52 eV with the supercell's settings. The 4f electrons of Dy are held in the core, so any band edge, level or trapping that they would bring is left out. Unless it is said below, a deep level stays put while those edges move, so its depth changes by that edge's shift.", "With r²SCAN, VASP also relaxed the states that are stable or nearly so in a larger supercell, of 160 atoms whose images lie 15.0 Å apart, and corrected them likewise. That changed their energies by −0.04 eV at +1, +0.01 eV at 0, −0.02 eV at 0 with the electron trapped and +0.07 eV at −1. The results include those changes, while the structures and the relaxation that follows a capture are the first cell's. Any other charge takes the change of the nearest one that was repeated without a trapped carrier. Counting from the valence-band top, the first cell alone gave (+1/0) at 4.46 eV. Not all of that is settled.", "It isn't known whether the defect can turn negative.", "At a charge of +1, it has 4 Dy at 2.57 to 2.87 Å and 2 O at 2.79 to 2.93 Å, where O had 4 Dy at 2.25 to 2.34 Å and 1 O at 2.92 Å, and lies 0.5 Å off the site. At a charge of 0 the defect has the localised electron. It is shared by two Dy, which close from 3.67 to 3.48 Å and hold 33% and 16% of its orbital.", "The competing phases have Dy only as trivalent, so a real phase with another valence could raise the defect's least cost.", "The following capture's numbers are only for information, and aren't settled, since the energy of one of its two charges isn't. At a charge of 0 the defect can capture a hole from the valence-band top, which frees 4.47 eV. The atoms then move, by 3.5 amu^½ Å in mass-weighted distance, and give 1.09 eV to phonons, so the emission peaks at 3.38 eV. Of that relaxation, 0.27 eV is the correction for the cell's size, mostly for the ions' polarisation beyond it. The motion and its forces are only those within the cell. By the forces that set off that motion, the phonons' mean energy is 47 meV, and so the Huang–Rhys factor is 23. That makes the band 0.53 eV wide at half its height in the cold, and 0.63 eV at 300 K. The two states' parabolas cross 2.6 eV up, which is the classical barrier to capture without light. Any error in HSE06's gap passes into these energies.", "At a charge of 0 the electron is loosely trapped. In our tests such ones came out up to 1.1 eV deeper than in HSE06, so that charge's energy and levels aren't settled.", "These numbers aren't settled, and are only for information. With the Fermi level at the valence-band top, the formation energy came out at 2.65 eV at a charge of 0. A localised carrier's energy is from an orbital of the distorted cell without it, and moves with its band edge from r²SCAN to HSE06. Counted from the valence-band top, the runs put the level (+1/0) at 4.47 eV.", "Br₂ and O₂ are taken as no richer than at 1000 K and 1 bar, and all else is at 0 K. With the Fermi level less than 1.82 eV above the valence-band top its energy is below zero, so it would form until it had pushed the Fermi level back.", "The supercell's shape and volume were held, and the strain around this Br reaches its images, so the formation energies may be too high or too low.", "HSE06 often makes so wide a gap too narrow, by a few tenths of an eV or, in the widest, by over 2 eV, so levels may lie further from one edge or both than is given, and one just inside the true gap may be missed. The edges' error also passes into the formation energies of charged states, and of those with a shallow or localised carrier.", "The chemical potentials rest on energies at 0 K in r²SCAN, by our DFT code, of the elements, the host and any competing phases, each relaxed within its symmetry and searched for lower magnetic states in small cells. Those phases were picked from lists of known and predicted crystals by earlier calculations and learned potentials' estimates, so one may have been missed. Unmeasured cells that seem to be only the host with a little of the guest weren't counted.", "The potentials depend on a compound of which our lists have no measured structure. If it isn't really so stable, the defect would usually cost less.", "In our DFT code's runs too the 4f electrons of Dy were held in the core, which can put a potential that is counted from the metal some tenths of an eV off."], "on HSE06": ["Our DFT code then relaxed the perfect cell and four of the defect's structures in HSE06, on the same lattice. The perfect cell's atoms hardly moved. The valence-band top and the gap of 5.46 eV are HSE06's by our DFT code for the crystal's own cell, whose atoms were relaxed likewise, but on a k-mesh and with its symmetry kept. That widened the gap by 0.01 eV. The 4f electrons of Dy are held in the core, so any band edge, level or trapping that they would bring is left out.", "At each structure's end our DFT code searched for a lower electronic state, with the net spin free. The atoms were held in that search, so it can miss a state that is lower only once they have moved. For the states that count it found none more than 0.03 eV lower.", "With r²SCAN, VASP also relaxed the states that are stable or nearly so in a larger supercell, of 160 atoms whose images lie 15.0 Å apart, and corrected them likewise. That changed their energies by −0.04 eV at +1, −0.02 eV at 0 and +0.07 eV at −1. HSE06 wasn't run in that cell, and its energies at those charges are given the same changes. Any other charge takes the change of the nearest one that was repeated without a trapped carrier. Where its own electron is spread and not trapped, that state takes the change of the one without it.", "As the Fermi level rises through the gap, the defect's charge goes from +1 to 0, then −1. (+1/0) lies 4.74 eV above the valence-band top and 0.73 eV below the conduction-band bottom. (0/−1) lies 5.40 eV above the valence-band top and 0.06 eV below the conduction-band bottom.", "Counting from the valence-band top, the study from r²SCAN's energies, in HSE06's gap of 5.45 eV on r²SCAN's structure, has (+1/0) at 4.47 eV. That study's energy at a charge of 0 isn't plain r²SCAN's, whose self-interaction tends to spread a carrier. The trapped electron's energy is taken from its orbital, as calculated in the same structure without that carrier. Not all of that study's levels are settled.", "The defect's own relaxation in HSE06 gained 0.01 eV at +1, 0.01 eV at 0 and 0.02 eV at −1. With self-interaction taken out, the study in r²SCAN traps an electron 0.98 eV from the conduction-band bottom, at a charge of 0. Methods can differ by half an eV or more on such a carrier, even on one structure.", "At a charge of 0 the defect can capture a hole from the valence-band top, which frees 4.74 eV. The atoms then move, by 3.5 amu^½ Å in mass-weighted distance, and give 1.05 eV to phonons, so the emission peaks at 3.68 eV. Of that relaxation, 0.21 eV is the correction for the cell's size, mostly for the ions' polarisation beyond it. The motion and its forces are only those within the cell. By the forces that set off that motion, the phonons' mean energy is 49 meV, and so the Huang–Rhys factor is 22. That makes the band 0.53 eV wide at half its height in the cold, and 0.62 eV at 300 K. The two states' parabolas cross 3.2 eV up, which is the classical barrier to capture without light. Any error in HSE06's gap passes into these energies. Stiff modes rule the phonons' mean energy, so the Huang–Rhys factor is a lower bound. This hybrid's light, as it's calculated here, wasn't checked against measurement.", "No starting structure put a second electron into the first one's distortion, so a state with two may lie lower than any here, which would deepen its level or add one.", "The level (0/−1) lies so near the conduction-band bottom that the charge −1 may not be stable. HSE06 often makes so wide a gap too narrow, by a few tenths of an eV or, in the widest, by over 2 eV, so levels may lie further from one edge or both than is given, and one just inside the true gap may be missed."], "on DD-RSH-CAM": ["Our DFT code then relaxed the perfect cell and four of the defect's structures in DD-RSH-CAM, on the same lattice. The perfect cell's atoms hardly moved. The valence-band top and the gap of 6.73 eV are DD-RSH-CAM's by our DFT code for the crystal's own cell, whose atoms were relaxed likewise, but on a k-mesh and with its symmetry kept. That narrowed the gap by 0.01 eV. The 4f electrons of Dy are held in the core, so any band edge, level or trapping that they would bring is left out. DD-RSH-CAM's share of exact exchange falls from 100% at short range to 25% at long range, which is the inverse of the crystal's electronic permittivity, and is half way between at 0.3 Å.", "At each structure's end our DFT code searched for a lower electronic state, with the net spin free. The atoms were held in that search, so it can miss a state that is lower only once they have moved. For the states that count it found none more than 0.03 eV lower.", "With r²SCAN, VASP also relaxed the states that are stable or nearly so in a larger supercell, of 160 atoms whose images lie 15.0 Å apart, and corrected them likewise. That changed their energies by −0.04 eV at +1, −0.02 eV at 0 and +0.07 eV at −1. DD-RSH-CAM wasn't run in that cell, and its energies at those charges are given the same changes. Any other charge takes the change of the nearest one that was repeated without a trapped carrier. Where its own electron is spread and not trapped, that state takes the change of the one without it.", "As the Fermi level rises through the gap, the defect's charge goes from +1 to 0, then −1. (+1/0) lies 5.67 eV above the valence-band top and 1.06 eV below the conduction-band bottom. (0/−1) lies 6.39 eV above the valence-band top and 0.34 eV below the conduction-band bottom.", "Counting from the valence-band top, the study from r²SCAN's energies, in HSE06's gap of 5.5 eV, has (+1/0) at 4.47 eV. That puts (+1/0) 0.98 eV below HSE06's conduction-band bottom. That study's energy at a charge of 0 isn't plain r²SCAN's, whose self-interaction tends to spread a carrier. The trapped electron's energy is taken from its orbital, as calculated in the same structure without that carrier. Not all of that study's levels are settled.", "At a charge of +1, it has 4 Dy at 2.60 to 2.88 Å and 3 O at 2.79 to 3.15 Å, where O had 4 Dy at 2.25 to 2.34 Å and 2 O at 2.92 Å, and lies 0.5 Å off the site. At a charge of 0, with one unpaired electron and 73% of the atoms' spin on four Dy, it has 4 Dy at 2.60 to 2.87 Å and 5 O at 2.81 to 3.16 Å, where O had 4 Dy at 2.25 to 2.34 Å and 3 O at 2.92 Å, and lies 0.5 Å off the site.", "The defect's own relaxation in DD-RSH-CAM gained 0.01 eV at +1, 0.02 eV at 0 and 0.01 eV at −1. With self-interaction taken out, the study in r²SCAN traps an electron 0.98 eV from the conduction-band bottom, at a charge of 0. Methods can differ by half an eV or more on such a carrier, even on one structure.", "At a charge of 0 the defect can capture a hole from the valence-band top, which frees 5.67 eV. The atoms then move, by 3.6 amu^½ Å in mass-weighted distance, and give 1.12 eV to phonons, so the emission peaks at 4.54 eV. Of that relaxation, 0.21 eV is the correction for the cell's size, mostly for the ions' polarisation beyond it. The motion and its forces are only those within the cell. By the forces that set off that motion, the phonons' mean energy is 50 meV, and so the Huang–Rhys factor is 23. That makes the band 0.56 eV wide at half its height in the cold, and 0.65 eV at 300 K. The two states' parabolas cross 4.6 eV up, which is the classical barrier to capture without light. Any error in DD-RSH-CAM's gap passes into these energies. Stiff modes rule the phonons' mean energy, so the Huang–Rhys factor is a lower bound. This hybrid's light, as it's calculated here, wasn't checked against measurement.", "No starting structure put a second electron into the first one's distortion, so a state with two may lie lower than any here, which would deepen its level or add one.", "In our tests on oxides of Zn, Cd or main-group metals, DD-RSH-CAM's gap was usually wider than the measured one, in nine of them by 0.7 eV on average. So this gap may be too wide, and levels may lie nearer one edge or both than is given."]}, "run_times": ["HSE06 single point, with a search for lower states, in our DFT code, 2 runs (80 atoms): 207 to 390 s each on 8 vCPUs (AMD EPYC).", "HSE06 relaxation, with a search for lower states, in our DFT code, 5 runs (80 atoms): 262 to 1,096 s each on 8 vCPUs (AMD EPYC).", "HSE06 band edges of the host in our DFT code (40 atoms): 62 s on 16 vCPUs (AMD EPYC).", "HSE06 relaxation of the host's own cell in our DFT code (40 atoms): 125 s on 8 vCPUs (AMD EPYC).", "HSE06 band edges of the host in our DFT code (40 atoms): 200 s on 8 vCPUs (Intel Xeon).", "DD-RSH-CAM single point, with a search for lower states, in our DFT code, 2 runs (80 atoms): 574 to 774 s each on 8 vCPUs (AMD EPYC, Intel Xeon).", "DD-RSH-CAM relaxation, with a search for lower states, in our DFT code, 5 runs (80 atoms): 232 to 3,097 s each on 8 vCPUs (AMD EPYC, Intel Xeon).", "DD-RSH-CAM band edges of the host in our DFT code (40 atoms): 78 s on 16 vCPUs (AMD EPYC).", "DD-RSH-CAM relaxation of the host's own cell in our DFT code (40 atoms): 244 s on 8 vCPUs (AMD EPYC).", "DD-RSH-CAM band edges of the host in our DFT code (40 atoms): 572 s on 8 vCPUs (Intel Xeon).", "HSE06 single point of a reference in our DFT code, 2 runs (2 to 4 atoms): 10 to 15 s each on 8 vCPUs (AMD EPYC).", "r²SCAN single point, with a search for lower states, in our DFT code, 3 runs (80 atoms): 59 to 71 s each on 8 vCPUs (AMD EPYC).", "r²SCAN single point of a reference in our DFT code, 2 runs (2 to 4 atoms): 4 to 9 s each on 8 vCPUs (AMD EPYC, Intel Xeon)."]}